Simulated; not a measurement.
{"formula": "Cr3RuRh4", "space_group": "I4/mmm", "property": "relaxed structure and formation energy", "method": {"name": "r²SCAN", "program": "dft", "known_error": "On magnetic metals in our tests, it missed measured formation enthalpies by 0.08 eV per atom and volumes by 2% on average. Its competing phases and elements may have used any of our builds. Put on one zero, their energies agreed within 0.13 meV per atom in nine of ten, but about one magnetic run in fifty ended in another state."}, "notes": ["A learned potential took the relaxation's first steps, and DFT finished it. No distortion of lower symmetry was looked for, except any that an order of spins or orbitals brings, so the crystal may be unstable against one.", "In our tests the cohesive energies of 22 transition metals missed by 0.4 eV per atom on average, and a compound carries its elements' errors in proportion.", "The states at the Fermi level are averaged over about 0.1 eV.", "A label such as Cr1 counts that element's sites, in the structure's order.", "The formation energy is relative to antiferromagnetic bcc Cr, hcp Ru and fcc Rh.", "Our list of phases has no other structure of this formula, so none was compared.", "r²SCAN puts the magnetic metals Cr, Fe and Co too low in energy beside many of their compounds, so one that has been made can seem unstable, most of all where that element is among its competing phases. In our tests, the formation energies of CoSb, Co₂P, Zr₂Co, HfCo₂, FeGe, FeSi and Cr₃Si lay about 0.1 to 0.2 eV per atom above measured ones, but those of Pt's alloys with Cr or Fe (CrPt₃, FePt, FePt₃ and Fe₃Pt) lay about as far below.", "The calculation leaves out spin–orbit coupling, which is strong on Ru, and can change or remove the moments, and with them the order and any gap.", "r²SCAN can give a metal moments that are too large, or that the real one lacks, and can choose the wrong order.", "r²SCAN's large moments on Cr made several metals' volumes over 5% too large in our tests."], "values": {"formation_energy_eV_per_atom": -0.125, "energy_above_hull_meV_per_atom": 14, "cohesive_energy_eV_per_atom": 4.94, "band_gap_eV": 0.0, "states_at_fermi_level_per_eV_per_atom": 0.75, "unenhanced_sommerfeld_coefficient_mJ_per_K2_per_mol_of_atoms": 1.77, "density_g_per_cm3": 10.21, "volume_Å3_per_atom": 13.6, "magnetic_order": "antiferromagnetic", "kind_of_order_is_decided_in_this_method": true, "net_moment_μB_per_formula_unit": 0.0, "dimensions_of_bonding": 3, "is_polar": false, "nearest_neighbours_Å": {"Cr–Rh": 2.67, "Ru–Rh": 2.67}, "neighbours": {"Cr1": "8 Rh at 2.67 Å and 4 Ru at 2.69 Å [cuboctahedron]", "Cr2": "8 Rh (4 at 2.67 and 4 at 2.68 Å) and 4 Cr at 2.69 Å [cuboctahedron]", "Ru": "8 Rh at 2.67 Å and 4 Cr at 2.69 Å [cuboctahedron]", "Rh": "6 Cr (4 at 2.67 and 2 at 2.68 Å), 2 Ru at 2.67 Å and 4 Rh at 2.69 Å [cuboctahedron]"}, "shortest_distances_of_other_pairs_Å": {"Ru–Ru": 3.8}, "lowest_mixture_of_other_formulas": [{"formula": "CrRh", "space_group": "Pmma", "share_of_atoms": 0.625, "formation_energy_eV_per_atom": -0.159, "structure_is_by_analogy": true}, {"formula": "CrRh3", "space_group": "Pm-3m", "share_of_atoms": 0.25, "formation_energy_eV_per_atom": -0.155, "structure_is_from": "the Materials Project"}, {"formula": "Ru", "share_of_atoms": 0.125}], "energy_above_that_mixture_meV_per_atom": 14}, "structure": {"cell": {"a": 3.805, "c": 15.028}, "sites": [["Cr", "2a", 0, 0, 0], ["Cr", "4e", 0, 0, 0.2494], ["Ru", "2b", 0, 0, 0.5], ["Rh", "8g", 0, 0.5, 0.1246]], "relaxed_in": "r²SCAN", "before_relaxation": {"source": "a calculated one from the Alexandria database", "space_group": "I4/mmm", "cell": {"a": 3.77, "c": 14.985}, "sites": [["Cr", "2a", 0, 0, 0], ["Cr", "4e", 0, 0, 0.2484], ["Ru", "2b", 0, 0, 0.5], ["Rh", "8g", 0, 0.5, 0.1298]]}}, "notes_on_the_results": {"notes": ["The hull is built from a list of measured and predicted phases of these elements, in the same method. Most of those were relaxed by a learned potential and then loosely by DFT, which in a few left the potential's cell as it was. Where a further search of such a phase's structure and magnetic order ended lower and lowers the hull, that result counts."]}, "run_times": {"relaxation_and_ground_state": ["The learned potential PET-OMat, first guess at the structure, which DFT may not use (8 atoms): 8 s on 4 vCPUs (Intel Xeon).", "r²SCAN single point (8 atoms, 100 k-points, spin-polarised): 22 s on 4 vCPUs (AMD EPYC).", "r²SCAN relaxation, 3 runs (spin-polarised): from 12 s (8 atoms, 400 k-points, 6 steps) to 14 s (16 atoms, 196 k-points, 5 steps) on 16 vCPUs (AMD EPYC), summing to 39 s.", "r²SCAN single point, 13 runs: from 8 s (8 atoms, 400 k-points, light settings) to 27 s (8 atoms, 800 k-points, spin-polarised) on 4 vCPUs (AMD EPYC), summing to 3.4 min.", "r²SCAN single point, 6 runs (16 atoms, spin-polarised): from 11 s (200 k-points, light settings) to 18 s (392 k-points) on 16 vCPUs (AMD EPYC), summing to 88 s.", "r²SCAN single point with band energies (16 atoms, 392 k-points, bands at 111 k-points, spin-polarised): 34 s on 16 vCPUs (AMD EPYC).", "Together these used 59 vCPU-minutes."]}}